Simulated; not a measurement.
{"formula": "Y12Co6Pb", "space_group": "Im-3", "property": "electric field gradients and quadrupole couplings", "method": {"name": "r²SCAN", "program": "dft", "known_error": "In our tests on 74 crystals, none a known magnet or with a U, 83 quadrupole couplings lay typically 10% from the measured ones, but small ones can be far off, and in four salts with nearly degenerate d orbitals Fe's Mössbauer splittings were mostly 1.6 to 3 times too large."}, "notes": ["The gradients are for atoms at rest. Vzz is the tensor's principal value of largest size. A coupling is the size of eQVzz/h, for the isotope's tabulated quadrupole moment Q (Stone, IAEA, INDC(NDS)-0833, 2021).", "Spin–orbit coupling is left out, which can move the gradients at and beside Pb. In our tests it moved some heavy elements' by next to nothing, and Bi's in Bi₂Se₃ by over half.", "The gradients are those of the magnetic state, whose order, uneven filling of the orbitals or slight distortion can give a site a gradient or an asymmetry that the structure's symmetry forbids. Where it makes a site's atoms differ, the largest is given. An NQR line leaves out the hyperfine field of that order, which would split it.", "The remaining notes are on the crystal's structure and ground state.", "r²SCAN puts the magnetic metals Cr, Fe and Co too low in energy beside many of their compounds, so one that has been made can seem unstable, most of all where that element is among its competing phases.", "r²SCAN can give a metal moments that are too large, or that the real one lacks, and can choose the wrong order."], "caution": "Some of these results are doubtful; see the notes after them.", "structure": {"cell": {"a": 9.744}, "sites": [["Y", "24g", 0, 0.1935, 0.3032], ["Co", "12e", 0.1105, 0, 0.5], ["Pb", "2a", 0, 0, 0]], "relaxed_in": "r²SCAN", "starting_structure": "a calculated one from the Materials Cloud three-dimensional crystals database, as copied in the data set Massive Atomic Diversity"}, "values": {"sites": {"Y": {"Vzz_1e21_V_per_m2": -4.66, "asymmetry": 0.25}, "Co": {"Vzz_1e21_V_per_m2": 6.21, "asymmetry": 0.85, "Vzz_axis": "along ⟨100⟩ (towards a neighbouring Co)", "isotope": "59Co", "quadrupole_coupling_size_MHz": 63.1, "highest_NQR_line_MHz": 12.5}, "Pb": {"Vzz_1e21_V_per_m2": 0.0}}}, "ground_state": {"method": "r²SCAN", "program": "dft", "energy_above_hull_meV_per_atom": 13, "magnetic_order": "ferrimagnetic"}, "notes_on_the_results": {"notes": ["By Löwdin's projections, Co's d orbitals hold 7.95 electrons, and dxy + dx²−y² − (dxz + dyz)/2 − dz² is +0.17, with z along the axis of Vzz. These counts move charge from anions to cations, so they compare only between sites with like neighbours, and to about 0.03 electron. A positive imbalance makes Vzz more positive, but uneven p orbitals, which aren't counted, often outweigh it.", "At Y, a coarser mesh of k-points may change the gradient by up to a quarter, or by 0.04 × 10²¹ V/m² where it is small.", "Where the asymmetry is near 1, Vzz's sign and axis say little."]}, "run_times": {"this_property": ["r²SCAN single point with electric field gradients, 2 runs (19 atoms, spin-polarised): 24 s (6×6×6 k-mesh) and 61 s (8×8×8 k-mesh) on 16 vCPUs (AMD EPYC).", "r²SCAN single point (19 atoms, 6×6×6 k-mesh, spin-polarised): 27 s on 16 vCPUs (AMD EPYC).", "Together these used 30 vCPU-minutes."]}}